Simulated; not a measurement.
{"formula": "ThRuIn", "space_group": "C2/m", "property": "electric field gradients and quadrupole couplings", "method": {"name": "r²SCAN", "program": "dft", "known_error": "In our tests on 74 crystals, 83 quadrupole couplings of various elements lay typically 10% from the measured ones, and within 25% four times in five, though small ones can be far off."}, "notes": ["The gradients are for atoms at rest. Vzz is the tensor's principal value of largest size. A coupling is the size of eQVzz/h, for the isotope's tabulated quadrupole moment Q (Stone, IAEA, INDC(NDS)-0833, 2021).", "Spin–orbit coupling is left out, which can move the gradients at and beside Th and In. In our tests it moved some heavy elements' by next to nothing, and Bi's in Bi₂Se₃ by over half.", "We haven't compared a gradient at Th with measurement, so the known error doesn't cover it."], "caution": "Some of these results are doubtful; see the notes after them.", "values": {"sites": {"Th": {"Vzz_1e21_V_per_m2": 43.5, "asymmetry": 0.05, "isotope": "229Th", "quadrupole_coupling_size_MHz": 3272, "highest_NQR_line_MHz": 981}, "Ru": {"Vzz_1e21_V_per_m2": 19.9, "asymmetry": 0.56, "isotope": "101Ru", "quadrupole_coupling_size_MHz": 221, "highest_NQR_line_MHz": 62.9}, "In": {"Vzz_1e21_V_per_m2": 11.0, "asymmetry": 0.87, "Vzz_axis": "at 86° to its shortest bond (to Ru)", "isotope": "115In", "quadrupole_coupling_size_MHz": 205, "highest_NQR_line_MHz": 32.0}}}, "structure": {"cell": {"a": 11.604, "b": 4.846, "c": 5.089, "beta": 102.88}, "sites": [["Th", "4i", 0.1347, 0, 0.3138], ["Ru", "4i", 0.1952, 0, 0.8361], ["In", "4i", 0.4189, 0, 0.2041]], "relaxed_in": "r²SCAN", "starting_structure": "a calculated one from the Open Quantum Materials Database"}, "ground_state": {"method": "r²SCAN", "program": "dft", "energy_above_hull_meV_per_atom": 0, "magnetic_order": "none"}, "notes_on_the_results": {"notes": ["By Löwdin's projections, In's p orbital along the axis of Vzz holds 0.69 electrons, and the two across it 0.77 each on average. These counts move charge from anions to cations, so they compare only between sites with like neighbours, and to about 0.03 electron. In our tests an imbalance of under 0.2 electron followed the gradient poorly.", "At Th and Ru, a coarser mesh of k-points may change the gradient by up to a quarter, or by 0.04 × 10²¹ V/m² where it is small.", "Where the asymmetry is near 1, Vzz's sign and axis say little."]}, "run_times": {"this_property": ["r²SCAN single point with electric field gradients, 2 runs (6 atoms): 29 s (1,620 k-points) and 30 s (3,024 k-points) on 16 vCPUs (Intel Xeon).", "r²SCAN single point (6 atoms, 720 k-points): 78 s on 4 vCPUs (Intel Xeon).", "Together these used 21 vCPU-minutes."]}}